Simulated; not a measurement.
{"property": "core-level binding energies and their shifts (XPS)", "surface": "β-Si₃N₄(0001) with 6.0 NH₂ and 6.0 NH per nm²", "species": "What this step leaves on the surface.", "step": "Co-reactant's ligand exchange, on β-Si₃N₄(0001) with 6.0 NH₂ and 6.0 NH per nm²: first Ta(NMe₂)₅ binds at N–H and loses NMe₂ as HNMe₂; and in this step NH₃ replaces the grafted group's NMe₂ with NH₂, releasing HNMe₂", "equation": "N–Ta(NMe₂)₄* + NH₃ → N–Ta(NH₂)(NMe₂)₃* + HNMe₂", "notation": "A star marks what is bound to the surface. The atoms before a grafted atom count the surface's hydrogens that its ligands have taken, and it may be bonded to more. NMe₂ is dimethylamido.", "molecules": ["Ta(NMe₂)₅, pentakis(dimethylamido)tantalum (PDMAT)", "NH₃, ammonia", "HNMe₂, dimethylamine"], "structure_from": "r²SCAN+rVV10 in our DFT code relaxed it, after a search with a learned potential. In that functional the step's energy is -0.22 eV, where a negative one is downhill. That doesn't show that the step occurs, and the product may have lower forms.", "series": ["Core levels after a step on several surfaces: first Ta(NMe₂)₅ binds at X–H and loses NMe₂ as HNMe₂; and in this step NH₃ replaces the grafted group's NMe₂ with NH₂, releasing HNMe₂, changing the surface", "Core levels after a step on β-Si₃N₄(0001) with 6.0 NH₂ and 6.0 NH per nm²: first TaL₅ binds at N–H and loses L as HL; and in this step NH₃ replaces the grafted group's L with NH₂, releasing HL, changing the ligand L", "Core levels after a step on β-Si₃N₄(0001) with 6.0 NH₂ and 6.0 NH per nm²: first Ta(NMe₂)₅ binds at N–H and loses NMe₂ as HNMe₂; and in this step HY replaces the grafted group's NMe₂ with Y, releasing HNMe₂, changing the molecule HY", "Core levels after a step on β-Si₃N₄(0001) with 6.0 NH₂ and 6.0 NH per nm²: NH₃ replaces one NMe₂ of grafted Ta(NMe₂)₅ after another, changing the number of ligands already replaced"], "slab": "The slab was cut from the bulk crystal, with five atomic planes. Its lowest layers are held at the bulk's places, and their cut bonds are capped with H. Its top was annealed with the learned potential PET-MAD-S 1.6, and r²SCAN+rVV10 then chose among several forms. Here its cell has 45 Si, 73 N, 64 H, Ta and 6 C in all, on 1.50 nm², which makes 0.67 of the added species per nm². The crystal's own narrow channels run straight through the slab, to its held back.", "definition": "A binding energy is the energy that takes one electron out of that atom's core shell, with the other electrons relaxed and the nuclei held, as in the main line of an X-ray photoelectron spectrum (XPS). It counts from the clean face's vacuum level, with the substrate's own lines held where they are on the clean face, as spectra are aligned in practice. A measured spectrum counts from the sample's Fermi level, and so lies several eV lower, so it's the distances between the lines here, the substrate's included, that compare with one. A shift is this line less the other, so that a positive one is a higher binding energy. Its initial-state part is the change in the depth of the shell's Kohn–Sham level without a hole, and its final-state part is the rest, which is negative where the hole is better screened. Satellites, multiplets and vibrations are left out.", "method": "Plane-wave PAW DFT in VASP 6.6.1, in r²SCAN, HSE06 and PBEsol, all on that one structure, with a cutoff of 450 eV, real-space projectors, Gaussian smearing of 0.05 eV, the Γ point, and the Coulomb kernel cut off across the vacuum. The PAW files are Si_GW, N_GW, H, Ta_pv and C. Each energy is the difference of two self-consistent total energies, with and without the hole (ΔSCF). The hole is spherical and has no spin, and the rest of the core is frozen. The runs have no spin. The electron leaves the slab. Our own classical correction turns the thin slab, with a hole in every cell, into a thick solid with one hole. It treats the hole as a charge in a layered dielectric (after Komsa and Pasquarello, Phys. Rev. Lett. 110, 095505, 2013), whose permittivity is the slab's own answer to a field in r²SCAN. With a hole the bands' fillings are held, with few or no empty bands, so VASP's warnings of too few bands and of their order are expected. The energy is minimised until a step gains under 3 meV, or for at most 16 steps (twice, if those still gain over 30), in PBEsol from the ground state's orbitals, and then in each other functional from the last one's. That aims at the state which grows out of the ground state, though where the hole pulls an empty level down, electrons can drift into it. Charges are Bader's, from critic2, and count the hole's own. They're only a rough guide to a shift, since a hole makes its atom's basin swell, and the border between two atoms of one element moves easily. So a species' gain of Bader electrons overstates what the hole draws from the slab, most of all where its atom is bonded to the surface. A bond here is a distance within about 0.4 Å of the sum of two covalent radii.", "scale": "The calculation gives only differences, so each functional is made to match one measured line of each element, which no shift depends on: Ta 4f7/2 at 21.6 eV from the Fermi level in tantalum (as given by the X-Ray Data Booklet), with HSE06 made to match r²SCAN on TaCl5 gas instead; N 1s at 405.52 eV in NH3 gas (as given by Jana and Herbert, 2023); C 1s at 290.84 eV in CH4 gas (as given by Wang and Chong, 2025); Si 2p3/2 at 107.1 eV in SiH4 gas (our estimate from the 107.3 eV that Ozaki et al., 2016 give for Si 2p, which we take for the doublet's centre). ", "known_errors": "Our lab check was on OH, water and small molecules on oxides, half of them on TiO₂. r²SCAN missed 14 measured shifts between two lines of one element in one sample by 0.30 eV on average, or 11% of their mean size (HSE06 by 0.31 eV and PBEsol by 0.29 eV), and by 1.1 at most, and had the right sign in 14 of the 14 of 0.2 eV or more. It missed 4 distances between lines of unlike elements by 0.34 eV on average, or 0.16% (HSE06 by 0.26 eV and PBEsol by 0.53 eV), and by 0.5 at most. That met our own marks. It had no case like this one, with such a species on this sort of substrate, so these values' errors may be larger. A transition metal's own line in a compound is less sure: r²SCAN missed 6 measured shifts of Ti, Cr, Fe and Co between gases by 0.45 eV on average, or 18% (HSE06 by 0.30 eV). The scale of Ta is set in a metallic crystal, and carries over to other materials less well. On such scales r²SCAN's binding energies of gases were off from measurements by -0.1 to +0.1 eV for Sn, -1.2 to -0.3 eV for Ti, -1.1 to -0.3 eV for Cr, +0.3 to +0.4 eV for Fe and +0.2 to +0.9 eV for Co (at most 0.3%), and no other element was tested. A distance between such a line and another element's has that error too, and shifts between like compounds should be surer. On the molecules by which we chose the PAW files, r²SCAN's shifts differed on average from those of all-electron PySCF, whose whole core relaxes, by 0.19 eV for Ta (6%; 3 molecules; 0.07 eV in the final-state part alone), 0.04 eV for N (1%; 8 molecules; 0.02 eV in the final-state part alone), 0.05 eV for C (1%; 10 molecules; 0.03 eV in the final-state part alone) and 0.18 eV for Si (7%; 6 molecules; 0.11 eV in the final-state part alone). In tests on a few insulators and semiconductors, a line moved by 0.03 eV on average and 0.16 at most with the holes twice as far apart, at the same coverage (21 holes, in PBEsol); by 0.03 eV on average and 0.10 at most with a thicker slab (9 holes, in PBEsol); by 0.01 eV on average and 0.08 at most with a finer k-mesh (15 holes, in PBEsol); by 0.03 eV on average and 0.13 at most with a cutoff of 600 eV and exact projectors (9 holes, in r²SCAN). Between our thin slabs of one compound, the distance of the substrate's own lines from each other varies by up to about 0.4 eV (0.7 in SrTiO₃). No shift of a surface species from a free molecule was checked against measurements, and such a one also has the error of the face's vacuum level. The lines are for this coverage, and include the field of the species in the other cells. In three PBEsol tests outside metals, a quarter of the coverage moved a line by 0.14 to 0.37 eV, or 14 to 27% of the species' change to the vacuum level. A line also depends on its structure: bonds 0.02 Å shorter moved one molecule's Hf 4f by 0.22 eV.", "substrate": {"about": "Its own lines are of a hole on one atom near the clean slab's middle, which is only 4 Å under its outermost atoms, moved by their initial-state shifts to the mean of that element's atoms there.", "binding_energy_eV": {"Si 2p3/2": {"r²SCAN": 104.67, "HSE06": 104.68, "PBEsol": 104.55}, "N 1s": {"r²SCAN": 400.42, "HSE06": 400.44, "PBEsol": 400.55}}, "standard_deviation_of_those_atoms'_levels_in_r²SCAN_eV": {"Si": 0.05, "N": 0.1}, "electronic_permittivity_in_the_slab's_middle_in_r²SCAN": 4.1, "change_of_the_vacuum_level_from_the_clean_face's_in_r²SCAN_eV": 0.1}, "lines": [{"line": "Ta 4f7/2", "atom": "Ta1", "which_is": "Ta in C6H20N4Ta, bonded to 4 N, and to N of the surface", "atoms_like_it_with_itself": 1, "bond_lengths_ang": {"N": [2.02, 2.02, 2.02, 2.06], "surface N": [2.0]}, "height_over_the_clean_face's_outermost_heavy_atom_ang": 2.1, "binding_energy_eV": {"r²SCAN": 28.71, "HSE06": 28.65, "PBEsol": 28.21}, "shifts": [{"from": "free Ta(NMe2)5's Ta bonded to 5 N", "eV": {"r²SCAN": -0.67, "HSE06": -0.69, "PBEsol": -0.69}, "initial-state_part_in_r²SCAN_eV": 0.0, "final-state_part_in_r²SCAN_eV": -0.67}], "in_r²SCAN": {"bader_charge_without_and_with_the_hole_e": [2.58, 2.3], "species'_gain_of_bader_electrons_with_the_hole": 0.31, "correction_for_the_hole's_images_already_included_eV": 2.48}}, {"line": "N 1s", "atom": "N2", "which_is": "N in C6H20N4Ta, bonded to 2 H and Ta", "atoms_like_it_with_itself": 1, "bond_lengths_ang": {"H": [1.01, 1.01], "Ta": [2.02]}, "hydrogen_bonds": ["accepted from N, 2.25 Å from the H"], "height_over_the_clean_face's_outermost_heavy_atom_ang": 2.5, "binding_energy_eV": {"r²SCAN": 401.89, "HSE06": 401.91, "PBEsol": 401.93}, "shifts": [{"from": "the substrate's own line", "eV": {"r²SCAN": 1.47, "HSE06": 1.48, "PBEsol": 1.38}, "initial-state_part_in_r²SCAN_eV": 0.91, "final-state_part_in_r²SCAN_eV": 0.56}, {"from": "free NH3's N bonded to 3 H", "eV": {"r²SCAN": -3.63, "HSE06": -3.61, "PBEsol": -3.59}, "initial-state_part_in_r²SCAN_eV": -0.8, "final-state_part_in_r²SCAN_eV": -2.83}], "in_r²SCAN": {"bader_charge_without_and_with_the_hole_e": [-1.34, -1.25], "species'_gain_of_bader_electrons_with_the_hole": 0.15, "correction_for_the_hole's_images_already_included_eV": 2.48}}, {"line": "C 1s", "atom": "C3", "which_is": "C in C6H20N4Ta, bonded to 3 H and N", "atoms_like_it_with_itself": 6, "bond_lengths_ang": {"H": [1.09, 1.1, 1.1], "N": [1.45]}, "height_over_the_clean_face's_outermost_heavy_atom_ang": 3.6, "binding_energy_eV": {"r²SCAN": 289.79, "HSE06": 289.81, "PBEsol": 289.76}, "shifts": [{"from": "free Ta(NMe2)5's C bonded to 3 H and N", "eV": {"r²SCAN": -0.88, "HSE06": -0.87, "PBEsol": -0.88}, "initial-state_part_in_r²SCAN_eV": -0.17, "final-state_part_in_r²SCAN_eV": -0.71}], "in_r²SCAN": {"bader_charge_without_and_with_the_hole_e": [0.4, -0.74], "species'_gain_of_bader_electrons_with_the_hole": 0.12, "range_of_the_like_atoms'_initial-state_shifts_from_this_one_eV": [-0.28, 0.09], "correction_for_the_hole's_images_already_included_eV": 2.58}}, {"line": "N 1s", "atom": "N4", "which_is": "N in C6H20N4Ta, bonded to 2 C and Ta", "atoms_like_it_with_itself": 3, "bond_lengths_ang": {"C": [1.45, 1.45], "Ta": [2.02]}, "height_over_the_clean_face's_outermost_heavy_atom_ang": 2.7, "binding_energy_eV": {"r²SCAN": 401.97, "HSE06": 402.0, "PBEsol": 402.16}, "shifts": [{"from": "the substrate's own line", "eV": {"r²SCAN": 1.55, "HSE06": 1.56, "PBEsol": 1.61}, "initial-state_part_in_r²SCAN_eV": 1.38, "final-state_part_in_r²SCAN_eV": 0.17}, {"from": "free Ta(NMe2)5's N bonded to 2 C and Ta (the mean of 5 such atoms, at 402.88 eV in r²SCAN, which lie from 402.74 to 403.32)", "eV": {"r²SCAN": -0.91, "HSE06": -0.94, "PBEsol": -0.89}, "initial-state_part_in_r²SCAN_eV": -0.14, "final-state_part_in_r²SCAN_eV": -0.77}], "in_r²SCAN": {"bader_charge_without_and_with_the_hole_e": [-1.23, -1.18], "species'_gain_of_bader_electrons_with_the_hole": 0.15, "range_of_the_like_atoms'_initial-state_shifts_from_this_one_eV": [-0.06, 0.05], "correction_for_the_hole's_images_already_included_eV": 2.5}}, {"line": "N 1s", "atom": "N5", "which_is": "surface N bonded to H and Si, and to Ta of the species", "atoms_like_it_with_itself": 1, "bond_lengths_ang": {"H": [1.03], "Si": [1.75], "species Ta": [2.0]}, "hydrogen_bonds": ["donated to N, 2.07 Å from the H"], "height_over_the_clean_face's_outermost_heavy_atom_ang": 0.1, "binding_energy_eV": {"r²SCAN": 400.98, "HSE06": 401.01, "PBEsol": 401.05}, "shifts": [{"from": "the substrate's own line", "eV": {"r²SCAN": 0.56, "HSE06": 0.58, "PBEsol": 0.5}, "initial-state_part_in_r²SCAN_eV": 0.66, "final-state_part_in_r²SCAN_eV": -0.1}], "in_r²SCAN": {"bader_charge_without_and_with_the_hole_e": [-1.75, -1.46], "correction_for_the_hole's_images_already_included_eV": 2.29}}], "agreement_of_the_functionals": {"shifts_whose_sign_they_agree_on": 7, "shifts_whose_sign_they_disagree_on": 0, "their_mean_span": "0.05 eV, or 4% of the shifts' mean size"}, "clean_face's_top_atoms'_binding_energies_in_r²SCAN_eV": ["N bonded to 2 H and Si, 0.0 Å deep: 402.16", "N bonded to H and 2 Si, 1.5 Å deep: 400.95", "N bonded to 3 Si, 1.2 Å deep: 400.59", "N bonded to 3 Si, 2.9 Å deep: 400.64"], "structure": {"about": "In Å, with z along the outward normal. The atoms with lines are numbered, and the rest of the species and the slab's nearest atoms follow.", "cell_ang": [[13.158, 0.0, 0.0], [-6.579, 11.395, 0.0], [0.0, 0.0, 24.0]], "atoms": ["Ta1 0.00 0.00 0.00", "N2 -1.89 0.58 0.43", "C3 -1.75 -2.24 1.50", "N4 0.47 1.89 0.56", "N5 0.36 0.16 -1.96", "C 2.91 0.07 0.70", "N 1.65 -0.56 1.03", "C 1.75 -1.29 2.27", "H 3.70 -0.68 0.57", "H 2.82 0.63 -0.23", "H 3.24 0.77 1.48", "H 0.79 -1.73 2.54", "H 2.06 -0.63 3.09", "H 2.50 -2.09 2.21", "C 0.05 -3.00 0.18", "N -0.76 -1.84 0.51", "H -0.58 -3.85 -0.13", "H 0.65 -3.34 1.04", "H 0.73 -2.80 -0.64", "H -2.52 -2.90 1.07", "H -2.24 -1.37 1.95", "H -1.28 -2.80 2.32", "C -0.08 3.01 -0.16", "C 0.73 2.26 1.93", "H -0.17 2.80 -1.22", "H 0.57 3.89 -0.06", "H -1.08 3.30 0.21", "H -0.19 2.58 2.45", "H 1.16 1.43 2.49", "H 1.43 3.11 1.98", "H -2.12 1.49 0.82", "H -2.66 -0.05 0.56", "H 1.28 0.56 -2.14", "Si -0.21 -0.55 -3.45", "H 2.02 -2.39 -2.01", "H -3.38 0.55 -1.25", "H -1.21 1.99 -2.86", "H 4.65 1.20 -1.27", "H -1.94 -2.56 -1.26", "H 0.04 -2.76 -2.90", "N 2.63 -3.19 -2.10", "H -2.40 3.52 -1.94", "H 4.32 -0.29 -1.95", "H -2.10 5.00 -1.25", "H -2.39 -4.07 -1.89", "H 3.15 -3.34 -1.24", "N -2.06 -3.14 -2.09", "N 4.63 0.65 -2.12", "H 1.95 5.10 -1.95", "N -2.05 4.46 -2.09", "H 0.04 4.89 -2.89", "H 2.01 2.42 -2.90", "N 0.44 -2.12 -3.58", "N -1.92 -0.73 -3.33", "H 3.09 4.10 -1.24", "N 2.61 4.36 -2.09"]}, "run_times": ["the ground state of a slab in VASP, in PBEsol and then r²SCAN and then HSE06, with its answer to a field (189 atoms): 1,759 s on 16 vCPUs (Intel Xeon).", "a core hole of a slab in VASP, in PBEsol and then r²SCAN and then HSE06, 5 runs (189 atoms): 882 to 1,445 s each on 16 vCPUs (AMD EPYC)."]}